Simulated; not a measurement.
{"property": "formation energy and charge levels of a defect in a 2D semiconductor or insulator", "host": "monolayer PtS₂ (1T)", "formula": "PtS2", "defect": "Si on a site of Pt", "symbol": "Si_Pt", "series": ["Atoms on a site of Pt, in monolayer PtS₂, with what is put in changing", "Monolayers with Si on the site of a cation, with the host changing"], "method": "Plane-wave PAW DFT in our DFT code, on a free-standing monolayer that repeats only in its plane, with no symmetry and no vibrations. r²SCAN+rVV10 made 58 rough relaxations in a cell of 36 sites at one k-point, from different sites, remade bonds, random moves and net spins, and from the lowest neutral shapes among 120 relaxations in a learned potential. The search had no starts from the learned potential PET-MAD. In 3,051 other cases its starts gave a neutral form over 0.1 eV (4% of a typical gap) below the other first starts' in 1.0%, and such a form of another defect in 2.4%. That test covered only neutral states. r²SCAN+rVV10 relaxed the lowest few at each charge in the main cell of 75 sites at Γ, and HSE06, which has no dispersion here, relaxed the lowest few of those, and each charge's shape at the next. r²SCAN+rVV10 also tried HSE06's lowest. rev-vdW-DF2 relaxed only r²SCAN+rVV10's lowest, or failing that HSE06's. Each of these three functionals has its own lattice, which is held. Forces were brought under 0.025 eV/Å. The charges from −2 to +2 were tried. The screened hybrid is a single point on HSE06's structure. It is r²SCAN with a share of exact exchange that follows the sheet's calculated screening, from 7% at short range to 100% at long range. Spin–orbit coupling is only in the values that name it, which are single points with any moment along the normal. Each listed charge's lowest state in the main cell was tested by our DFT code's search for lower electronic states. A charged cell is corrected to a lone defect by our own form of the dielectric-slab correction (after Komsa and others, Phys. Rev. X 4, 031044), with r²SCAN+rVV10's static polarisabilities and the far atoms' potentials.", "lab_check_and_known_error": "This kind missed its lab check for levels, sites and ionisation energies, and passed it for the type of doping. The levels were measured by tunnelling in Mo and W dichalcogenides on substrates, while these sheets are free, and are themselves uncertain by 0.1 to 0.35 eV. With spin–orbit shifts added, HSE06's one-electron levels missed 21 measured depths by 0.30 eV on average (14% of the gap, against a mark of 10%), mostly by being shallower, and ordered 87% of clearly different pairs rightly. Its charge transition levels missed 12 by 0.29 eV (15%), the screened hybrid's by 0.27 (14%), and both ordered only 55% rightly. HSE06 had the measured type of doping in 24 of 26 cases, and the site, shape or spin in 10 of 14, some of them measured on thicker crystals, and two hosts' ionisation energies missed by 3% on average. Before doubtful measurements were set aside those were 25 of 29, 10 of 15 and, for three hosts, 6%. No formation energy was checked against a measurement. In r²SCAN+rVV10, and mostly in Mo and W dichalcogenides, a cell about twice as large moved formation energies and levels by 0.02 eV on average (under 1% of the mean energy or gap), though a shallow carrier's can move by 0.2. In that functional VASP repeated 49 formation energies to 0.02 eV on average (0.7% of their mean size), and 99 levels to under 0.01 eV (0.3% of the gap). In 59 cases from across this kind, a search with three times the starts found an HSE06 state that was over 0.1 eV lower (4% of a typical gap) at 10 of 195 charges, by up to 0.85 eV, though at none in a Mo or W dichalcogenide.", "definitions": "A defect counts as named while its guests stay near their sites and no other atom leaves its own by most of a bond. Other defects of the same atoms, such as swaps, weren't searched in full. Charge transition levels are thermodynamic, between the lowest shapes and spins found at each charge, and include the weakly screened energy of charging a sheet in vacuum. Of the band gaps, only the screened hybrid's and G₀W₀'s have that energy too, so a level just beyond another method's edge (a negative depth) can be inside a free sheet's gap. The screened hybrid's depths can be a few tenths of an eV too large, as its gap is mostly wider than G₀W₀'s and lacks spin–orbit coupling. A substrate or a dielectric would narrow the gap, and make donors and acceptors shallower. A carrier spreads over the cell if its mean weight on the outer half of the atoms is over 60% of that on all. A charge that is only such a carrier isn't counted, and a method that doesn't hold a charge has no value for its levels. A defect that is positive at mid-gap acts as a donor, and one that is negative as an acceptor, while a neutral one may still be a deep trap. There two charges are given where a level lies within 0.1 eV, and a neutral defect's spread carrier counts as given up. The screening length is 2π times the in-plane polarisability. One-electron levels are Kohn–Sham eigenvalues above that method's valence band, aligned by the far atoms with no charge correction. They're among the ten bands on either side of the last filled one, less those that spread over the cell. Without spin or spin–orbit coupling each holds two electrons. HSE06's solid reservoirs have r²SCAN+rVV10's cells, which are scaled to its own minimum unless they hold layers, chains or molecules. In a limit that is rich in one of the host's elements, the monolayer sets the other's, and no further compound is considered. A method in which the monolayer is unstable against its elements has no such limits. Heights count from the bent sheet, and nearest atoms are in Å from the defect's middle, with z along the normal. Moments are Hirshfeld's. A small v is a vacancy.", "notes": ["HSE06 suits metals poorly, so its formation energies that rest on metallic Pt are less sure, though the levels don't rest on that. In HSE06, r²SCAN+rVV10 and rev-vdW-DF2 that metal has a cohesion of about 4.9, 6.1 and 5.9 eV an atom.", "In HSE06 the level to the charge +2 lies well inside the valence band, and isn't listed.", "At the charge -2, r²SCAN+rVV10 didn't hold a further electron at the defect.", "In the screened hybrid the charge +1 is stable over less than 0.15 eV, which is within the method's error.", "In the screened hybrid the charge -1 is stable over less than 0.15 eV, which is within the method's error."], "host_values": {"lattice_constants_Å": {"HSE06": [3.525], "r²SCAN+rVV10": [3.524], "rev-vdW-DF2": [3.551]}, "bonds_in_HSE06_Å": {"Pt–S": [2.38]}, "band_gap_eV": {"HSE06": 2.69, "screened hybrid": 3.16, "r²SCAN+rVV10": 2.06, "rev-vdW-DF2": 1.76, "r²SCAN+rVV10 with spin–orbit coupling": 2.02, "G₀W₀ from r²SCAN, on HSE06's structure": 3.03}, "valence_band_from_the_vacuum_eV": {"HSE06": -7.02, "screened hybrid": -7.26, "r²SCAN+rVV10": -6.68, "rev-vdW-DF2": -6.56, "r²SCAN+rVV10 with spin–orbit coupling": -6.6}, "static_screening_length_in_r²SCAN+rVV10_Å": 37.1, "carriers_trapped_by_the_perfect_sheet": {"about": "In the same cells and methods, the sheet with no defect was searched for a pair of holes or of electrons that traps itself, from joined atoms and broken bonds, and in HSE06 for a single carrier, from a few distortions. A positive depth means that they are lower trapped than in the band, and a negative one that the state is metastable. No barrier to trapping was calculated, and none of this was checked against a measurement.", "states": [{"carriers": "an electron", "structure_in_HSE06": "No bond is made or broken. The largest moment is 0.37 μB, on Pt.", "transition": "(0/-1)", "below_the_conduction_band_eV": {"HSE06": -0.29, "screened hybrid": 0.0}}, {"carriers": "a hole", "structure_in_HSE06": "No bond is made or broken. The largest moment is 0.27 μB, on S.", "transition": "(+1/0)", "above_the_valence_band_eV": {"HSE06": -0.38}}]}, "formation_energy_eV_per_formula_unit": {"HSE06": -1.43, "r²SCAN+rVV10": -1.1, "rev-vdW-DF2": -0.99}}, "formation_energy_when_neutral_eV": {"from diamond-structure Si and fcc Pt": {"HSE06": -0.92, "r²SCAN+rVV10": -1.17, "rev-vdW-DF2": -1.1}, "on the two limits": "They are lower bounds, since a guest's own compounds with the host's elements may form first, which can raise them by several eV.", "Pt-rich, with Si from diamond-structure Si": {"HSE06": -0.92, "r²SCAN+rVV10": -1.17, "rev-vdW-DF2": -1.1}, "S-rich, with Si from diamond-structure Si": {"HSE06": -2.36, "r²SCAN+rVV10": -2.27, "rev-vdW-DF2": -2.09}}, "charge_with_the_Fermi_level_at_mid_gap": {"HSE06": "0", "screened hybrid": "0", "r²SCAN+rVV10": "0", "rev-vdW-DF2": "0"}, "charges_stable_within_the_gap": {"HSE06": [0], "screened hybrid": [1, 0, -1]}, "charge_transition_levels": [{"transition": "(+1/0)", "from_the_vacuum_eV": {"HSE06": -7.34, "screened hybrid": -7.22, "r²SCAN+rVV10": -7.01, "rev-vdW-DF2": -6.89, "r²SCAN+rVV10 with spin–orbit coupling": -6.97}, "above_the_valence_band_eV": {"HSE06": -0.32, "screened hybrid": 0.04, "r²SCAN+rVV10": -0.33, "rev-vdW-DF2": -0.33, "r²SCAN+rVV10 with spin–orbit coupling": -0.37}, "below_the_conduction_band_eV": {"HSE06": 3.01, "screened hybrid": 3.12, "r²SCAN+rVV10": 2.39, "rev-vdW-DF2": 2.09, "r²SCAN+rVV10 with spin–orbit coupling": 2.39}, "notes_on_the_results": {"caution": ["In HSE06 the perfect sheet's own level for trapped holes is deeper than this one or within 0.2 eV of it, so in this step the defect holds them little better, if at all."]}}, {"transition": "(0/-1)", "from_the_vacuum_eV": {"HSE06": -4.08, "screened hybrid": -4.16}, "above_the_valence_band_eV": {"HSE06": 2.94, "screened hybrid": 3.11}, "below_the_conduction_band_eV": {"HSE06": -0.25, "screened hybrid": 0.05}, "notes_on_the_results": {"caution": ["In HSE06 and the screened hybrid the perfect sheet's own level for trapped electrons is deeper than this one or within 0.2 eV of it, so in this step the defect holds them little better, if at all."]}}], "agreement_of_the_methods": "HSE06, r²SCAN+rVV10 and rev-vdW-DF2 agree on the sign of the formation energy from the elements, and span 0.25 eV, or 21% of the largest. HSE06, screened hybrid, r²SCAN+rVV10 and rev-vdW-DF2 agree on its charge at mid-gap. From the vacuum, the 4 functionals' (+1/0) levels span 0.45 eV, or 17% of HSE06's gap. From the vacuum, the 2 functionals' (0/-1) levels span 0.08 eV, or 3% of HSE06's gap.", "states": [{"charge": 1, "method": "HSE06", "net_spin_μB": 1, "structure": "One Si lies 0.05 Å sideways from a site of Pt, with 6 S at 2.31 (×3) and 2.33 (×3) Å.", "largest_moments_μB": ["S 0.14", "S 0.14", "S 0.06", "S 0.06"], "Bader_charges_e": ["Si +2.47"], "one_electron_levels_in_the_gap_eV": {"HSE06": ["0.21: down, empty, 80% on S, 20% on Pt"], "r²SCAN+rVV10 with spin–orbit coupling": ["0.02: empty"]}, "charge_correction_eV": 0.77, "nearest_atoms": ["Si 0.00 0.00 0.00", "S 0.02 1.97 1.24", "S 1.70 1.01 -1.24", "S -1.69 -0.96 1.25", "S 0.02 -1.94 -1.25", "S 1.72 -0.96 1.24", "S -1.69 1.01 -1.24", "Pt -1.72 -2.98 0.00", "Pt 1.75 3.03 0.00", "Pt -1.71 3.03 -0.01", "Pt 3.48 0.04 0.01", "Pt -3.46 0.04 0.01", "Pt 1.76 -2.98 -0.02"]}, {"charge": 0, "method": "HSE06", "net_spin_μB": 0, "structure": "One Si lies on a site of Pt, with 6 S at 2.33 Å.", "Bader_charges_e": ["Si +2.45"], "one_electron_levels_in_the_gap_eV": {"HSE06": [], "r²SCAN+rVV10 with spin–orbit coupling": []}, "nearest_atoms": ["Si 0.00 0.00 0.00", "S -1.71 0.99 -1.24", "S 1.71 0.99 -1.24", "S 1.71 -0.98 1.24", "S 0.00 -1.97 -1.24", "S 0.00 1.97 1.24", "S -1.71 -0.99 1.24", "Pt 1.74 -3.01 0.00", "Pt 3.48 0.00 0.00", "Pt -1.74 3.01 0.00", "Pt 1.74 3.01 0.00", "Pt -1.74 -3.01 0.00", "Pt -3.48 0.00 0.00"]}, {"charge": -1, "method": "HSE06", "net_spin_μB": 1, "structure": "One Si lies on a site of Pt, with 6 S at 2.31 (×2) and 2.34 (×4) Å.", "largest_moments_μB": ["Pt 0.36", "S 0.17", "S 0.17"], "Bader_charges_e": ["Si +2.44"], "one_electron_levels_in_the_gap_eV": {"HSE06": ["0.13: up, filled, 76% on S, 24% on Pt", "2.03: up, filled, 63% on S, 37% on Pt", "0.33: down, filled, 77% on S, 23% on Pt"]}, "charge_correction_eV": 0.79, "nearest_atoms": ["Si 0.00 0.00 0.00", "S -0.04 1.96 1.22", "S 1.72 0.95 -1.22", "S -1.73 -1.01 1.23", "S -0.01 -2.00 -1.23", "S 1.69 -1.01 1.26", "S -1.72 0.96 -1.26", "Pt 1.72 2.98 0.00", "Pt 1.72 -3.04 0.02", "Pt -1.76 -3.04 0.00", "Pt -3.49 -0.03 -0.02", "Pt -1.77 2.99 -0.03", "Pt 3.48 -0.03 0.03"]}], "run_times": ["r²SCAN+rVV10 single point in our DFT code (36 atoms): 13 s on 4 vCPUs (AMD EPYC).", "r²SCAN+rVV10 rough relaxations of the search, up to eight in turn, in our DFT code, 15 runs (36 atoms): 32 to 537 s each on 4 vCPUs (AMD EPYC 9755).", "relaxations with a learned potential, and not DFT (36 atoms): 14 s on one shared H100.", "r²SCAN+rVV10 single point in our DFT code, 5 runs (75 atoms): 23 to 131 s each on 16 vCPUs (AMD EPYC, AMD EPYC 9755).", "r²SCAN+rVV10 relaxation in our DFT code, 9 runs (75 atoms): 61 to 173 s each on 16 vCPUs (AMD EPYC 9755).", "HSE06 single point in our DFT code (75 atoms): 12 s on one H200.", "HSE06 relaxation in our DFT code, 7 runs (75 atoms): 9 to 23 s each on one H100.", "HSE06 search for a lower electronic state in our DFT code, 4 runs (75 atoms): 22 to 79 s each on one H100.", "r²SCAN+rVV10 search for a lower electronic state in our DFT code, 4 runs (75 atoms): 242 to 335 s each on 16 vCPUs (AMD EPYC 9755).", "screened hybrid single point in our DFT code (75 atoms): 20 s on one H200.", "screened hybrid single point with a search for a lower electronic state in our DFT code, 4 runs (75 atoms): 28 to 69 s each on one H100.", "rev-vdW-DF2 single point in our DFT code (75 atoms): 12 s on 16 vCPUs (AMD EPYC).", "rev-vdW-DF2 relaxation with a search for a lower electronic state in our DFT code, 4 runs (75 atoms): 60 to 149 s each on 16 vCPUs (AMD EPYC 9755).", "r²SCAN+rVV10 spin–orbit single point in our DFT code (75 atoms): 12 s on one H200.", "r²SCAN+rVV10 spin–orbit single point with a search for a lower electronic state in our DFT code, 3 runs (75 atoms): 14 to 21 s each on one H100."]}